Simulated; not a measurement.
{"formula": "La2RhAuCd4", "space_group": "Amm2", "property": "relaxed structure and formation energy", "method": {"name": "r²SCAN", "program": "dft", "known_error": "On alloys and other crystals with few anions or none in our tests, it missed measured formation enthalpies by 0.05 eV per atom and volumes by 1.5% on average. Its competing phases and elements may have used any of our builds. Put on one zero, their energies agreed within 0.13 meV per atom in nine of ten, but about one magnetic run in fifty ended in another state."}, "notes": ["The values with spin–orbit coupling rest on a further run, with no atom moved. All the others leave it out.", "The hull is built from a list of measured and predicted phases of these elements, in the same method. Most of those were relaxed by a learned potential and then loosely by DFT, which in a few left the potential's cell as it was.", "In our tests the cohesive energies of 22 transition metals missed by 0.4 eV per atom on average, and a compound carries its elements' errors in proportion.", "The states at the Fermi level are averaged over about 0.1 eV.", "A label such as La1 counts that element's sites, in the structure's order.", "The formation energy is relative to double hcp La, fcc Rh, fcc Au and hcp Cd.", "Our list of phases has no other structure of this formula, so none was compared."], "values": {"formation_energy_eV_per_atom": -0.576, "energy_above_hull_meV_per_atom": 0, "cohesive_energy_eV_per_atom": 3.2, "band_gap_eV": 0.0, "states_at_fermi_level_per_eV_per_atom": 0.42, "unenhanced_sommerfeld_coefficient_mJ_per_K2_per_mol_of_atoms": 0.99, "density_g_per_cm3": 9.02, "volume_Å3_per_atom": 23.63, "magnetic_order": "none", "formation_energy_with_spin_orbit_eV_per_atom": -0.581, "band_gap_with_spin_orbit_eV": 0.0, "states_at_fermi_level_with_spin_orbit_per_eV_per_atom": 0.42, "dimensions_of_bonding": 3, "is_polar": true, "nearest_neighbours_Å": {"La–Rh": 2.58, "Rh–Cd": 2.83, "Au–Cd": 2.88, "La–Au": 2.93}, "neighbours": {"La1": "3 Rh (1 at 2.58 and 2 at 3.30 Å) and 10 Cd (4 at 3.42, 4 at 3.43 and 2 at 3.45 Å)", "La2": "3 Au (1 at 2.93 and 2 at 3.06 Å) and 10 Cd (2 at 3.40, 4 at 3.48 and 4 at 3.57 Å)", "Rh": "3 La (1 at 2.58 and 2 at 3.30 Å) and 6 Cd (4 at 2.83 and 2 at 2.88 Å)", "Au": "6 Cd (2 at 2.88 and 4 at 2.95 Å) and 3 La (1 at 2.93 and 2 at 3.06 Å)", "Cd1": "2 Rh at 2.83 Å, 1 Au at 2.88 Å, 4 Cd (1 at 3.06, 2 at 3.13 and 1 at 3.35 Å) and 5 La (2 at 3.43, 1 at 3.45 and 2 at 3.48 Å)", "Cd2": "1 Rh at 2.88 Å, 2 Au at 2.95 Å, 4 Cd (1 at 3.06, 2 at 3.13 and 1 at 3.60 Å) and 5 La (1 at 3.40, 2 at 3.42 and 2 at 3.57 Å)"}, "lowest_mixture_of_other_formulas": [{"formula": "LaAuCd2", "space_group": "Cmcm", "share_of_atoms": 0.5, "formation_energy_eV_per_atom": -0.582, "structure_is_from": "OQMD"}, {"formula": "LaRhCd2", "space_group": "Cmcm", "share_of_atoms": 0.5, "formation_energy_eV_per_atom": -0.564, "structure_is_from": "OQMD"}], "energy_above_that_mixture_meV_per_atom": -3}, "structure": {"cell": {"a": 8.492, "b": 4.416, "c": 10.081}, "sites": [["La", "2a", 0, 0, 0], ["La", "2b", 0.5, 0, 0.1207], ["Rh", "2a", 0, 0, 0.2563], ["Au", "2b", 0.5, 0, 0.8305], ["Cd", "4c", 0.1972, 0, 0.7007], ["Cd", "4c", 0.2879, 0, 0.4072]], "relaxed_in": "r²SCAN", "before_relaxation": {"source": "a calculated one from the Open Quantum Materials Database", "space_group": "Amm2", "cell": {"a": 8.596, "b": 4.362, "c": 10.148}, "sites": [["La", "2a", 0, 0, 0], ["La", "2b", 0.5, 0, 0.1286], ["Rh", "2a", 0, 0, 0.2753], ["Au", "2b", 0.5, 0, 0.8368], ["Cd", "4c", 0.1957, 0, 0.7051], ["Cd", "4c", 0.2896, 0, 0.4176]]}}, "notes_on_the_results": {"notes": ["DFT reaches this structure both by itself and after a learned potential has taken the relaxation's first steps. No distortion of lower symmetry was looked for, except any that an order of spins or orbitals brings, so the crystal may be unstable against one.", "No lower state came from starting with parallel spins."]}, "run_times": {"relaxation_and_ground_state": ["The learned potential PET-MAD, first guess at the structure, which DFT may not use (8 atoms): 15 s on 4 vCPUs (AMD EPYC).", "r²SCAN single point, 6 runs (8 atoms): from 32 s (72 k-points, spin-polarised) to 2.1 min (240 k-points, spin-polarised, light settings) on 4 vCPUs (Intel Xeon), summing to 5.7 min.", "r²SCAN relaxation (8 atoms, 240 k-points, 8 steps): 36 s on 16 vCPUs (Intel Xeon).", "r²SCAN relaxation (8 atoms, 80 k-points, 6 steps): 30 s on 4 vCPUs (Intel Xeon).", "r²SCAN single point with band energies (8 atoms, 240 k-points, bands at 222 k-points): 25 s on 16 vCPUs (Intel Xeon).", "r²SCAN single point with density of states (8 atoms, 108 k-points, 864-point k-mesh for the density of states): 32 s on 4 vCPUs (Intel Xeon).", "r²SCAN+SOC single point with density of states (8 atoms, 108 k-points, 864-point k-mesh for the density of states): 64 s on 16 vCPUs (Intel Xeon).", "Together these used 61 vCPU-minutes."]}}